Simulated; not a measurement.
{"formula": "Ba2CaAlGe2", "space_group": "Ibam", "property": "a calculation that gave no result", "of": {"calculation": "magnetocrystalline anisotropy", "settings": {"functional": "r2SCAN", "self-consistent": false}}, "method": {"name": "magnetocrystalline anisotropy, for the crystal as relaxed in r²SCAN", "program": "dft"}, "caution": "The crystal's structure or ground state is in some doubt; see the notes after the results.", "structure": {"cell": {"a": 7.064, "b": 15.051, "c": 6.871}, "sites": [["Ba", "8j", 0.2168, 0.3228, 0], ["Ca", "4a", 0, 0, 0.25], ["Al", "4b", 0.5, 0, 0.25], ["Ge", "8j", 0.2152, 0.5918, 0]], "relaxed_in": "r²SCAN", "starting_structure": "a calculated one from the Alexandria database"}, "ground_state": {"method": "r²SCAN", "program": "dft", "energy_above_hull_meV_per_atom": 69, "magnetic_order": "ferromagnetic", "kind_of_order_is_decided_in_this_method": false}, "notes_on_the_results": {"notes": ["The anisotropy is not settled, since the spins' response to spin–orbit coupling could not be solved.", "The remaining notes are on the crystal's structure and ground state.", "The magnetic order is undecided, since a rougher run with opposed spins, which are slight within the atomic spheres, ended near or below parallel spins and wasn't followed up. DFT often gives a metal weak moments that the real one lacks, so this one's may not be real."]}, "run_times": {"this_calculation": ["r²SCAN single point with force-theorem magnetic anisotropy, stopped by an error (12 atoms, 128 k-points, spin-polarised): 54 s on 16 vCPUs (AMD EPYC)."]}}